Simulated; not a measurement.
{"formula": "Na5LiMn2(CO3)2(PO4)2", "space_group": "Pm", "property": "effective masses", "method": {"name": "r²SCAN+U without spin–orbit coupling or phonons, as the bare bands' conductivity masses, averaged over each edge's carriers at 300 K", "program": "The DFT code and BoltzTraP2 26.3.1"}, "notes": ["A carrier's mass is the harmonic mean over directions.", "The distance to the next band is the least at one k-point, among the states within 0.1 eV of the edge.", "The masses are averaged over magnetic domains.", "The moments are held in their order, which a real crystal may have lost at 300 K. Another order, even of nearly the same energy, can halve or double a heavy mass.", "Values are capped at 50 mₑ. A heavier mass is only rough, and the interpolation's noise can make it far too light.", "These masses can depend strongly on the U, and with the same U two codes differed by a quarter in one of our tests. Real carriers in such a crystal may hop as small polarons, which are left out.", "The remaining notes are on the crystal's structure and ground state.", "In our tests on oxides of divalent Mn or Ni, the gap in r²SCAN with a U was mostly too narrow, by up to 1.8 eV.", "r²SCAN+U can choose the wrong magnetic order, or give one to a crystal that really has none."], "caution": "Some of these results are doubtful; see the notes after them.", "structure": {"cell": {"a": 5.081, "b": 6.744, "c": 8.894, "beta": 90.98}, "sites": [["Na", "1a", 0, 0, 0], ["Na", "2c", 0.0194, 0.2515, 0.6626], ["Na", "2c", 0.5102, 0.2502, 0.1696], ["Li", "1b", 0.5349, 0.5, 0.8069], ["Mn", "1a", 0.5419, 0, 0.5549], ["Mn", "1b", 0.9876, 0.5, 0.282], ["C", "1a", 0.4987, 0, 0.8541], ["C", "1b", 0.0492, 0.5, 0.9629], ["P", "1a", 0.054, 0, 0.3267], ["P", "1b", 0.4742, 0.5, 0.5084], ["O", "1a", 0.2929, 0, 0.7671], ["O", "1a", 0.3587, 0, 0.3422], ["O", "1a", 0.4744, 0, 0.9974], ["O", "1a", 0.7279, 0, 0.7945], ["O", "1a", 0.9406, 0, 0.4858], ["O", "1b", 0.1495, 0.5, 0.8311], ["O", "1b", 0.1705, 0.5, 0.4909], ["O", "1b", 0.2064, 0.5, 0.079], ["O", "1b", 0.59, 0.5, 0.3494], ["O", "1b", 0.7977, 0.5, 0.9799], ["O", "2c", 0.5609, 0.3186, 0.6027], ["O", "2c", 0.9664, 0.1837, 0.235]], "relaxed_in": "r²SCAN+U (U = 1.7 eV on Mn)", "starting_structure": "a calculated one from the Materials Project"}, "values": {"electron_mass_mₑ": 0.59, "electron_masses_by_direction_mₑ": {"at 28° from the normal to the bc plane": 0.55, "along [10−1]": 0.6, "along b": 0.61}, "electron_density_of_states_mass_mₑ": 0.58, "effective_density_of_conduction_states_at_300_K_per_cm3": 1.1e+19, "distance_to_the_next_conduction_band_of_its_spin_eV": 0.93, "hole_mass_mₑ": "over 50", "hole_masses_by_direction_mₑ": {"along b": 36, "along c": "over 50", "along a": "over 50"}, "hole_density_of_states_mass_mₑ": 18, "effective_density_of_valence_states_at_300_K_per_cm3": 2e+21, "distance_to_the_next_valence_band_of_its_spin_eV": 0.04}, "ground_state": {"method": "r²SCAN+U", "program": "dft", "energy_above_hull_meV_per_atom": 12, "magnetic_order": "antiferromagnetic"}, "notes_on_the_results": {"notes": ["Holes: 35.6 mₑ along b, 68 along c and 800 along a, with a harmonic mean of 68. Their density-of-states mass, with all bands and valleys, is 18.3 mₑ. At the edge's own wavevector, the next band of its spin lies 0.06 eV lower. Among the states within 0.1 eV of the edge, that vertical distance falls to about 0.04 eV.", "The magnetic cell is twice as large as the crystal's primitive cell. That folds the bands, so the next band can be the same one, brought from another wavevector."], "on_the_method": {"known_error": "We have no test on magnets or on bands as narrow as its holes', whose masses depend strongly on the functional and the U, and whose real carriers often hop as small polarons."}}, "run_times": {"this_property": ["r²SCAN+U single point with band energies, 6 runs (52 atoms, 72 k-points, spin-polarised): from 3.4 min (bands at 43 k-points) to 18 min (bands at 320 k-points) on 16 vCPUs (Intel Xeon), summing to 55 min.", "BoltzTraP2, band interpolation and Boltzmann transport (52 atoms, 8 bands, 386 irreducible k-points): 4 s on 4 vCPUs (AMD EPYC).", "Together these used 15 vCPU-hours."]}}